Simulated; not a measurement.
{"step": "MoO2Cl* → MoOCl* + O*", "face": "Mo(110)", "about": "Part of a network of reactions for the thermal atomic layer deposition of Mo on itself. The slab was cut from the crystal at rev-vdW-DF2's lattice (a = 3.149 Å), and is 6.7 Å thick, with its lowest 50% of atoms held. In rev-vdW-DF2's tests of this slab with Cl, CO and an adatom, a finer k-mesh than the energies' moved an energy of adsorption by up to 0.03 eV (1.5%), a wider cell (where the site was the same) by 0.02 eV (0.8%), and more held layers by 0.02 eV (0.9%), where the percentages are of those energies' mean size. ", "method": "Plane-wave PAW DFT in our DFT code. rev-vdW-DF2 made the structures and vibrations, from starts that learned potentials proposed, and r²SCAN+rVV10, optB88-vdW and RPBE are single points on those structures. optB88-vdW is close kin to rev-vdW-DF2, so their agreement shows little, and RPBE has no dispersion, so it binds large fragments too weakly. A star marks what is adsorbed. Each fragment is alone in its cell on a clean face, where a film that grows is crowded and rough. Energies are electronic, with no zero-point energy unless they say so. The slab is Mo64, with its lowest 32 atoms held, in a cell of 1.12 nm² by 22.5 Å, with a dipole correction. Its k-mesh is 2×2 shifted for structures and 3×3 for energies, which are extrapolated from a Gaussian smearing of 0.2 eV. Each energy had a search for lower electronic states. rev-vdW-DF2's also tested for a magnet, and the other methods have spin only where it found one. Wavenumbers are with the slab held still, so by the reduced mass the stretch of a bond to one of its atoms is too low, by up to about half where that atom is much the lighter. Reactants and products are each at their lowest found, and apart, from runs that aren't among those timed here. Atoms count as bonded within 1.22 times the sum of their covalent radii plus 0.1 Å, and hollows of different stacking aren't told apart.", "search": "The learned potential PET-MAD began 18 scans and 40 guesses with the bonds half made, and refined the lowest, which it also tried at 24 other places. Another learned potential climbed from 32 copies of the lowest tops. DFT tried 4 of the lowest paths, and a lower one may exist. Moves between sites and conformers are taken to be faster than the step. One calculator jumped between all these structures, which is the likely cause of any warning on its trajectory's energy.", "known_errors": ["Against 15 barriers of small molecules on Ru, Rh, Ir and NiAl, derived from measurements (three are those of functionals that match molecular beams, one of them RPBE), the mean absolute error was 0.41 eV (46% of the mean size) in rev-vdW-DF2, 0.50 (55%) in r²SCAN+rVV10, 0.35 (39%) in optB88-vdW and 0.16 (18%) in RPBE. On average rev-vdW-DF2 put the 7 from the gas 0.56 eV (77%) too low, the 5 splittings on the surface 0.29 eV (31%) too low and the 3 recombinations 0.28 eV (22%) too high. In rev-vdW-DF2, 29 differences between them of over 0.2 eV (0.87 on average) were 58% off, and 86% had the right sign. So rev-vdW-DF2 missed our pass mark (0.2 eV and 25%, with differences under 50% off and 85% right in sign). RPBE met it. Trends between faces are barely tested. No measured case had a halogen, a precursor or a large ligand, or was on Mo or a silicide.", "In all 26 whole reactions that were checked against tabulated enthalpies (of metal halides, carbonyls and RuO₄), all four methods put the way from the gaseous precursor to the film too far uphill, by a mean 1.6 to 1.9 eV a molecule (47% to 57% of the mean size). Their spread doesn't show this error, and how it's shared among the steps is unknown.", "A random 162 steps were searched again on PET-MAD alone, about three times as hard and from another seed. In rev-vdW-DF2 its top was over 0.1 eV lower (about 14% of a typical barrier) in 24, and that much higher in 11. Only 10 of the lower ones were converged saddles that lead to the products, and those were at most 0.5 eV lower.", "As a test of the program alone, VASP made r²SCAN+rVV10 single points on the same structures for 1099 steps of smaller fragments without spin. Its barriers differed from our DFT code's by a mean 0.004 eV (0.6% of their mean size), and by at most 0.03."], "outcome": "The top is a saddle that was converged on DFT's forces, with a negative curvature along its mode. DFT relaxations from its two sides gave the structures before and after it. Those could stop at 0.05 eV/Å, so either may be a shelf and no true minimum.", "top_above_the_reactants_eV": {"rev-vdW-DF2": 0.37, "r²SCAN+rVV10": 0.41, "optB88-vdW": 0.36, "RPBE": 0.32, "range": "0.09 eV, 25% of their mean size (0.05 eV without RPBE)"}, "reaction_energy_eV": {"rev-vdW-DF2": -0.64, "r²SCAN+rVV10": -0.62, "optB88-vdW": -0.64, "RPBE": -0.7, "range": "0.08 eV, 12% of their mean size (0.02 eV without RPBE)", "signs": "agree"}, "rates": {"about": "By transition-state theory, at kT/h over the highest in free energy of the top and the two sides, with no tunnelling, diffusion or count of equivalent paths. Where two fragments meet, a constant is per site, and is to be multiplied by both coverages. The adsorbate's atoms vibrate harmonically on a rigid slab, with imaginary modes and those under 50 cm⁻¹ raised to that, which understates the entropy of what is loosely bound.", "°C": [200, 300, 400], "forward": {"rev-vdW-DF2_zero_point_change_to_the_top_eV": -0.01, "rev-vdW-DF2_prefactor_over_the_top_at_300_°C_per_s": "7.3e+12", "log10_rate_constant_per_s": {"rev-vdW-DF2": [9.0, 9.7, 10.2], "r²SCAN+rVV10": [8.7, 9.4, 9.9], "optB88-vdW": [9.1, 9.8, 10.3], "RPBE": [9.6, 10.2, 10.6], "range": [0.9, 0.8, 0.7], "range_without_RPBE": [0.4, 0.4, 0.4]}}, "backward": {"rev-vdW-DF2_zero_point_change_to_the_top_eV": -0.03, "rev-vdW-DF2_prefactor_over_the_top_at_300_°C_per_s": "9.6e+12", "log10_rate_constant_per_s": {"rev-vdW-DF2": [2.5, 4.3, 5.6], "r²SCAN+rVV10": [2.3, 4.2, 5.5], "optB88-vdW": [2.5, 4.3, 5.7], "RPBE": [2.3, 4.2, 5.6], "range": [0.2, 0.1, 0.2], "range_without_RPBE": [0.2, 0.1, 0.2]}}}, "in_rev-vdW-DF2": {"apart": {"MoO2Cl*": "Mo to 4 Mo; Cl to 1 Mo; O to 3 Mo (×2)", "MoOCl*": "Mo to 4 Mo; Cl to 1 Mo; O to 3 Mo", "O*": "O to 3 Mo"}, "along_the_path": {"before": {"eV_against_the_top_on_the_structures_mesh": -0.35, "parting_Mo1–O4_Å": 2.16, "bonded": "Mo to 4 Mo; Cl to 1 Mo; O to 3 Mo (×2)"}, "top": {"eV_against_the_top_on_the_structures_mesh": 0.0, "parting_Mo1–O4_Å": 3.0, "bonded": "Mo to 4 Mo; Cl to 1 Mo; O to 3 Mo (×2)"}, "after": {"eV_against_the_top_on_the_structures_mesh": -0.75, "parting_Mo1–O4_Å": 3.67, "bonded": "Mo to 4 Mo; Cl to 1 Mo; O to 3 Mo (×2)"}}, "at_the_top": {"bonds_to_the_slab_Å": {"Mo1–Mo(s)": [2.4, 2.51, 2.7, 3.1], "Cl2–Mo(s)": [2.56], "O3–Mo(s)": [2.12, 2.12, 2.26], "O4–Mo(s)": [1.97, 2.08, 2.37]}, "own_bonds_Å": {"Mo1–Cl2": 2.37, "Mo1–O3": 2.1}, "bader_charge_e": -2.16, "bader_charges_e": {"Mo1": 0.63, "Cl2": -0.58, "O3": -1.12, "O4": -1.09}, "work_function_eV": {"clean": 4.84, "with_it": 4.62}, "d_band_centre_of_the_bonded_atoms_when_clean_eV": -0.21, "largest_move_of_a_slab_atom_Å": 0.2, "wavenumbers_cm-1": "184i 65 85 115 159 219 298 318 350 376 451 464", "structure_Å": "Mo1 0.00 0.00 1.90; Cl2 1.99 -1.00 2.71; O3 -2.05 -0.10 1.45; O4 -0.81 2.82 1.27; Mo(s) -2.02 1.56 0.13; Mo(s) -0.92 -1.12 -0.02; Mo(s) 0.81 1.55 0.09; Mo(s) 1.79 -1.02 0.15; Mo(s) -3.65 -0.94 0.11; Mo(s) -0.02 4.19 0.08"}}, "run_times": ["a search for a fragment's poses with the learned potential PET-MAD (68 atoms): 142 s on 16 vCPUs (AMD EPYC).", "a search for a step's saddles with the learned potential PET-MAD (68 atoms): 303 s on 16 vCPUs (AMD EPYC).", "rev-vdW-DF2 search for a saddle and its ends in our DFT code, with the learned potential PET-MAD choosing the steps, 2 runs (68 atoms): 408 to 675 s each on 16 vCPUs (AMD EPYC).", "rev-vdW-DF2 relaxation of a slab in our DFT code (64 atoms): 29 s on 16 vCPUs (AMD EPYC).", "rev-vdW-DF2 single point on a slab in our DFT code, with a search for lower electronic states, 3 runs (64 to 68 atoms): 19 to 242 s each on 16 vCPUs (AMD EPYC).", "r²SCAN+rVV10 single point on a slab in our DFT code, with a search for lower electronic states, 2 runs (64 to 68 atoms): 123 to 125 s each on 16 vCPUs (AMD EPYC).", "optB88-vdW single point on a slab in our DFT code, with a search for lower electronic states, 2 runs (64 to 68 atoms): 37 to 38 s each on 16 vCPUs (AMD EPYC).", "RPBE single point on a slab in our DFT code, with a search for lower electronic states, 2 runs (64 to 68 atoms): 29 to 32 s each on 16 vCPUs (AMD EPYC).", "searches for saddles and their ends with a learned potential, and not DFT (68 atoms): 18 s on one shared H100.", "rev-vdW-DF2 force constants of an adsorbate by finite differences in our DFT code (68 atoms): 324 s on 16 vCPUs (AMD EPYC)."]}